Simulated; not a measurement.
{"formula": "C40H24N2Ni2O10", "space_group": "P-1", "property": "magnetic ground state among collinear orders", "method": {"name": "r²SCAN+rVV10", "program": "dft", "known_error": "On insulators without a U in our tests, it told rightly whether a magnet has a net moment or is an antiferromagnet in 124 of 135, missed measured ordered moments by 0.4 μB on average, and gave an order to 9 of 22 that really have none. Its competing phases and elements may have used any of our builds. Put on one zero, their energies agreed within 0.13 meV per atom in nine of ten, but about one magnetic run in fifty ended in another state."}, "notes": ["The moments are spins alone, and a site's is that within a sphere whose radius is about 0.4 of its atom's shortest bond.", "A label such as O3 counts that element's sites, in the structure's order.", "Without a U, the gap in r²SCAN+rVV10 of a compound with moments on an open d shell can be several times too narrow."], "caution": "Some of these results are doubtful; see the notes after them.", "values": {"magnetic_order": "antiferromagnetic", "kind_of_order_is_decided_in_this_method": true, "net_moment_μB_per_formula_unit": 0.0, "site_moments_μB": {"N": [0.05, -0.05], "Ni": [1.54, -1.54], "O3": [0.04, -0.04], "O5": [0.03, -0.03]}, "list_of_orders": [{"order": "the ground state's order (spins opposed in all of the Ni–Ni pairs at 2.58 Å, all at 8.10 Å and all at 10.24 Å)", "energy_meV_per_magnetic_atom": -104}, {"order": "spins opposed in all of the Ni–Ni pairs at 2.58 Å, none at 8.10 Å and none at 10.24 Å", "energy_meV_per_magnetic_atom": -104}, {"order": "spins opposed in all of the Ni–Ni pairs at 2.58 Å, all at 8.10 Å and none at 10.24 Å", "energy_meV_per_magnetic_atom": -104}, {"order": "spins opposed in none of the Ni–Ni pairs at 2.58 Å, none at 8.10 Å and all at 10.24 Å", "energy_meV_per_magnetic_atom": -0.2}, {"order": "parallel spins", "energy_meV_per_magnetic_atom": 0}]}, "structure": {"cell": {"a": 9.385, "b": 9.114, "c": 11.758, "alpha": 74.42, "beta": 79.31, "gamma": 65.23}, "sites": [["N", "2i", 0.241, 0.0232, 0.2619], ["H", "2i", -0.0059, 0.4413, 0.8868], ["H", "2i", 0.0851, 0.7017, 0.23], ["H", "2i", 0.0631, 0.1877, 0.1558], ["H", "2i", 0.2544, 0.3673, 0.4875], ["H", "2i", 0.2327, 0.1816, 0.9709], ["H", "2i", 0.2592, 0.3113, 0.2849], ["H", "2i", 0.2773, 0.5298, 0.1086], ["H", "2i", 0.3433, 0.4961, 0.6051], ["H", "2i", 0.3779, 0.1619, 0.8227], ["H", "2i", 0.4334, 0.8595, 0.3531], ["H", "2i", 0.4855, 0.1518, 0.4075], ["H", "2i", 0.485, 0.4062, 0.9364], ["Ni", "2i", 0.0937, 0.0244, 0.4088], ["C", "2i", 0.0061, 0.3455, 0.7349], ["C", "2i", 0.0365, 0.2317, 0.5571], ["C", "2i", 0.0506, 0.4234, 0.7996], ["C", "2i", 0.0795, 0.3251, 0.6223], ["C", "2i", 0.173, 0.4777, 0.7537], ["C", "2i", 0.1878, 0.1116, 0.1562], ["C", "2i", 0.1991, 0.3826, 0.5752], ["C", "2i", 0.2234, 0.5494, 0.8306], ["C", "2i", 0.237, 0.8174, 0.6224], ["C", "2i", 0.2472, 0.4561, 0.6412], ["C", "2i", 0.2854, 0.1064, 0.0523], ["C", "2i", 0.3649, 0.5922, 0.7923], ["C", "2i", 0.3643, 0.3383, 0.2624], ["C", "2i", 0.3739, 0.7167, 0.6946], ["C", "2i", 0.3732, 0.4622, 0.1654], ["C", "2i", 0.395, 0.9282, 0.2661], ["C", "2i", 0.4461, 0.006, 0.0546], ["C", "2i", 0.4924, 0.5028, 0.8611], ["C", "2i", 0.4903, 0.2497, 0.3322], ["C", "2i", 0.4996, 0.9172, 0.166], ["O", "2i", 0.0624, 0.8293, 0.389], ["O", "2i", 0.1022, 0.8314, 0.6732], ["O", "2i", 0.1054, 0.2138, 0.4557], ["O", "2i", 0.16, 0.56, 0.9306], ["O", "2i", 0.265, 0.8816, 0.516]], "relaxed_in": "r²SCAN+rVV10", "starting_structure": "a measured one from the Crystallography Open Database"}, "ground_state": {"method": "r²SCAN+rVV10", "program": "dft", "energy_above_hull_meV_per_atom": 213}, "notes_on_the_results": {"notes": ["By their coarse meshes of k-points, the list's energies can be several meV off.", "Its volume ends 5% smaller than in the measured structure from which it began. The calculation leaves out thermal and zero-point expansion.", "Spins are opposed in all of the Ni–Ni pairs at 2.58 Å. The spins form alternating (1 0 −1) layers, 2.4 to 4.1 Å apart.", "This is the lowest state found from 23 collinear starts. The list's distances and energies, per Ni, are from rougher runs with fewer k-points, on one structure close to the final one. With the two compared states relaxed and with the full k-points, this state lies 60 meV per Ni below parallel spins. The list leaves out further states, from −0.2 up."]}}